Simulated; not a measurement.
{"material": "amorphous SiO₂/largely crystalline HfO₂ with an oxide layer of 75% Lu and 25% W", "family": "dipole layers between amorphous silica and largely crystalline hafnia", "design": {"dopant": "W", "codopant": "Lu", "share": 75}, "added_cations_1e14_per_cm2": {"Lu": 5.44, "W": 1.81}, "method": "Learned potentials made this structure. NEP89 quenched the two films, and PET-MAD relaxed them, and then, with every mass set to 25 u, melted the middle of the stack at 5000 K, held it at 3200 K for 4.5 ps, cooled it to 1400 K in 9 ps and then to 100 K, and relaxed it. r²SCAN at 500 eV (PAW, Γ point, dipole correction) then relaxed it for up to 12 steps, towards 0.12 eV/Å. Atoms tagged 0 stayed where the potentials put them, and those tagged 2 moved as one body. The undoped stacks' and crystalline oxides' values were calculated beforehand in the DFT code, with the same PAW files. A threshold shift is the vacuum step of a blank, which is the same stack with a layer of HfO₂, less this stack's.", "check_against_measurements": "This method missed its check: for six elements, differences between mean shifts were 0.32 V off, where 0.25 was allowed and predicting no change gives 0.44. That supports a large change's direction, and not its size. The other quantities are unchecked. No measured shift was compared for Lu. No measured shift was compared for W.", "limits": "There is no silicon channel, gate metal or fixed charge, and the layer was put at the interface by hand. The potentials have no explicit long-range electrostatics. PET-MAD's energies favour large dipoles more than r²SCAN's do, so it probably exaggerates differences between layers. The slab's free faces can set its gap. The melt's height is fixed by an assumed volume for each oxide, which the added thickness mostly repeats.", "note": "This is one small glass. Its step scatters from glass to glass by 0.6 to 1.2 V, depending on the layer, so only the mean of many is a prediction. A state's shares are as the DFT code divides it among the atoms, and another division would give other shares.", "zero_of_the_shifts": "The blank only adds HfO₂ to HfO₂, which should shift nothing, yet its vacuum step lies 0.26 ± 0.05 V from that of the stack with no layer, for an unknown cause. So the zero of these shifts is unsure by about that much, and those from the blank were mostly more negative than the measured ones. This layer's mean shift is negative from the blank and positive from the stack with no layer, so the calculation doesn't show which way it moves a threshold.", "threshold_shift_of_all_cells_V": {"mean": -0.104, "standard_error": 0.07, "cells": 127, "mean_from_the_stack_with_no_layer": 0.164}, "r2SCAN": {"vacuum_step_hafnia_less_silica_eV": -0.779, "slab_gap_eV": 3.123, "highest_filled_state_shares": {"Si": 0.0, "O": 0.81, "Hf": 0.01, "Lu": 0.18, "W": 0.0}, "lowest_empty_state_shares": {"Si": 0.0, "O": 0.38, "Hf": 0.06, "Lu": 0.01, "W": 0.54}, "threshold_shift_V": -1.074, "largest_force_left_eV_per_angstrom": 0.097, "dopants": {"Lu": {"effective_coordination_number": 4.88, "oxygen_bond_angstrom": 2.157, "share_of_its_oxygens_on_Si": 0.14, "share_of_its_oxygens_on_Hf": 0.67}, "W": {"effective_coordination_number": 4.58, "oxygen_bond_angstrom": 1.832, "share_of_its_oxygens_on_Si": 0.0, "share_of_its_oxygens_on_Hf": 0.56}}, "Si_O_Si_bridges": 47, "oxygens_on_one_Si": 2, "O_O_bonds": 0}, "structure_from_the_learned_potentials": {"cell_angstrom": [10.5, 10.5, 29.0], "elements": "Si Si Si O O O O O Si O O O O O O O O O Si O Si O O O Si O O O O O Si O Si O O Si Si O Si Si Si O O O Si O O O Si O O Si O Si Si O O O O O O O O Si O O O Si Si O Si Si Hf O O Hf Hf O Hf O O O O O O Hf O Hf O Hf Hf O O Hf Hf O O O O Hf O O Hf O O O O Hf Hf Hf O Hf O O O O O Hf O O O O O Hf O Hf Hf O Hf O O O Hf O Hf O O O O O Hf O O O O O Lu O W Lu O Lu O O Lu Lu O O O O O O W Lu O O O", "tags": "10100011001001011011010010101011010110001111011001101101000110010101100012212221222112122222121212221112112111221111212111212122111122222121112111111111111111111111111", "positions_angstrom": [[5.234, 7.989, 11.094], [5.356, 6.507, 5.653], [5.487, 1.667, 8.983], [4.18, 5.397, 5.492], [1.628, 4.806, 5.421], [1.114, 8.47, 7.587], [4.607, 2.489, 10.068], [5.125, 3.878, 12.221], [8.049, 5.33, 5.865], [6.78, 2.412, 8.318], [2.072, 9.934, 12.26], [6.089, 2.103, 5.801], [2.906, 4.525, 7.717], [2.954, 2.414, 12.296], [0.042, 10.028, 5.789], [9.209, 3.088, 11.65], [5.463, 6.537, 11.84], [6.75, 5.894, 5.06], [3.035, 5.576, 8.951], [6.096, 9.17, 11.807], [1.043, 8.726, 5.995], [5.614, 7.936, 9.524], [2.514, 9.02, 5.436], [9.442, 9.755, 8.121], [0.402, 1.832, 9.238], [4.476, 9.098, 7.34], [3.647, 8.268, 11.103], [7.927, 3.803, 6.374], [3.7, 0.67, 14.933], [8.487, 1.21, 6.57], [9.978, 4.177, 10.619], [1.545, 1.028, 10.063], [0.017, 8.71, 8.745], [1.173, 4.169, 14.579], [3.513, 2.834, 5.78], [1.03, 10.414, 11.14], [9.118, 1.464, 11.327], [0.571, 7.324, 5.335], [4.574, 1.642, 6.153], [4.758, 7.742, 8.173], [4.392, 2.446, 11.67], [9.383, 1.415, 9.735], [6.024, 0.393, 9.843], [5.318, 1.234, 12.284], [0.358, 5.767, 5.774], [0.547, 3.376, 9.676], [0.588, 9.188, 10.175], [5.62, 6.753, 7.236], [9.351, 6.058, 8.3], [1.768, 5.83, 9.93], [9.064, 4.984, 9.533], [4.083, 9.208, 5.759], [4.275, 5.154, 9.942], [1.605, 5.932, 11.555], [9.804, 0.37, 6.993], [9.665, 7.4, 9.1], [4.896, 7.964, 5.034], [0.142, 5.61, 7.395], [4.504, 1.344, 7.757], [7.762, 0.785, 11.819], [3.001, 5.367, 12.201], [0.369, 1.413, 7.697], [4.37, 0.25, 5.335], [4.488, 5.259, 11.556], [9.456, 5.36, 5.038], [1.456, 7.382, 12.239], [3.315, 7.041, 8.34], [2.701, 8.441, 12.442], [6.3, 0.231, 11.436], [8.207, 6.273, 7.186], [3.06, 4.377, 6.093], [7.349, 2.369, 6.782], [8.162, 5.085, 19.855], [9.836, 5.218, 23.91], [6.34, 8.025, 23.965], [8.115, 10.344, 19.813], [1.09, 9.176, 23.534], [9.838, 10.468, 23.911], [8.087, 3.925, 23.539], [8.148, 5.959, 18.046], [1.088, 7.706, 22.144], [1.086, 5.181, 21.952], [2.837, 5.218, 23.905], [2.81, 6.442, 20.269], [4.638, 3.214, 18.629], [2.838, 1.342, 22.435], [8.526, 0.056, 15.368], [8.09, 9.175, 23.538], [6.335, 2.775, 23.966], [6.337, 1.339, 22.44], [1.088, 3.926, 23.533], [8.086, 2.454, 22.152], [6.498, 6.191, 20.34], [2.839, 6.592, 22.435], [9.238, 7.703, 18.464], [4.596, 10.431, 21.953], [2.53, 9.503, 19.022], [2.839, 8.028, 23.961], [4.593, 5.182, 21.954], [4.588, 3.926, 23.536], [2.688, 6.687, 16.0], [2.109, 4.634, 17.989], [9.547, 2.465, 18.555], [8.089, 7.705, 22.149], [2.797, 1.165, 20.356], [8.116, 0.966, 18.151], [8.087, 5.178, 21.955], [4.357, 10.48, 19.752], [10.291, 0.65, 16.139], [4.102, 4.44, 17.2], [4.591, 7.706, 22.147], [9.836, 1.34, 22.438], [10.144, 4.132, 19.484], [10.052, 9.319, 19.434], [6.132, 1.528, 15.989], [4.868, 0.583, 17.842], [8.087, 10.429, 21.956], [7.473, 5.396, 16.054], [6.337, 5.216, 23.912], [9.755, 1.245, 20.318], [0.704, 6.901, 18.075], [0.593, 1.179, 18.075], [1.086, 10.431, 21.951], [1.086, 0.15, 19.758], [9.841, 8.027, 23.961], [6.27, 2.22, 18.082], [4.592, 9.176, 23.536], [1.086, 2.455, 22.144], [1.134, 5.546, 19.549], [6.139, 9.565, 14.943], [4.974, 8.661, 19.643], [9.739, 6.509, 20.229], [6.339, 6.589, 22.439], [4.589, 2.456, 22.146], [9.837, 6.59, 22.437], [6.338, 10.466, 23.914], [2.839, 10.468, 23.904], [6.266, 0.911, 20.129], [2.836, 2.778, 23.959], [5.294, 5.296, 15.224], [4.734, 6.783, 19.676], [1.08, 9.724, 16.12], [9.838, 2.777, 23.963], [4.202, 8.984, 16.612], [7.607, 8.67, 19.006], [3.612, 8.238, 13.703], [5.685, 3.312, 14.645], [3.709, 3.244, 15.636], [8.005, 8.799, 15.202], [9.661, 3.521, 14.562], [7.679, 3.281, 19.207], [4.602, 7.272, 15.255], [6.365, 3.877, 16.893], [10.318, 0.609, 11.983], [2.286, 2.414, 14.272], [2.173, 8.417, 17.196], [9.191, 8.263, 16.502], [9.561, 2.715, 16.588], [9.457, 5.389, 15.709], [7.607, 4.068, 14.462], [0.228, 5.082, 11.752], [0.358, 1.615, 14.566], [4.957, 0.053, 15.958], [1.042, 5.46, 16.206], [8.621, 8.322, 13.696], [6.873, 7.313, 15.687], [4.742, 6.264, 17.824]]}, "structure_after_r2SCAN": {"cell_angstrom": [10.5, 10.5, 29.0], "elements": "Si Si Si O O O O O Si O O O O O O O O O Si O Si O O O Si O O O O O Si O Si O O Si Si O Si Si Si O O O Si O O O Si O O Si O Si Si O O O O O O O O Si O O O Si Si O Si Si Hf O O Hf Hf O Hf O O O O O O Hf O Hf O Hf Hf O O Hf Hf O O O O Hf O O Hf O O O O Hf Hf Hf O Hf O O O O O Hf O O O O O Hf O Hf Hf O Hf O O O Hf O Hf O O O O O Hf O O O O O Lu O W Lu O Lu O O Lu Lu O O O O O O W Lu O O O", "tags": "10100011001001011011010010101011010110001111011001101101000110010101100012212221222112122222121212221112112111221111212111212122111122222121112111111111111111111111111", "positions_angstrom": [[5.201, 8.023, 11.076], [5.356, 6.507, 5.653], [5.479, 1.681, 8.979], [4.18, 5.397, 5.492], [1.628, 4.806, 5.421], [1.114, 8.47, 7.587], [4.587, 2.521, 10.035], [5.057, 3.905, 12.188], [8.049, 5.33, 5.865], [6.78, 2.412, 8.318], [2.046, 9.995, 12.225], [6.089, 2.103, 5.801], [2.906, 4.525, 7.717], [2.869, 2.505, 12.228], [0.042, 10.028, 5.789], [9.173, 3.121, 11.635], [5.409, 6.572, 11.821], [6.75, 5.894, 5.06], [3.017, 5.582, 8.945], [6.057, 9.202, 11.795], [1.043, 8.726, 5.995], [5.621, 7.941, 9.516], [2.514, 9.02, 5.436], [9.442, 9.755, 8.121], [0.364, 1.86, 9.23], [4.476, 9.098, 7.34], [3.614, 8.326, 11.017], [7.927, 3.803, 6.374], [3.499, 0.875, 14.761], [8.487, 1.21, 6.57], [9.939, 4.202, 10.597], [1.503, 1.069, 10.063], [0.017, 8.71, 8.745], [0.95, 4.382, 14.458], [3.513, 2.834, 5.78], [0.986, 10.445, 11.121], [9.064, 1.489, 11.315], [0.571, 7.324, 5.335], [4.574, 1.642, 6.153], [4.758, 7.742, 8.173], [4.318, 2.476, 11.629], [9.342, 1.451, 9.721], [5.994, 0.404, 9.832], [5.21, 1.246, 12.242], [0.358, 5.767, 5.774], [0.51, 3.406, 9.657], [0.59, 9.209, 10.156], [5.62, 6.753, 7.236], [9.351, 6.058, 8.3], [1.736, 5.842, 9.899], [9.015, 4.986, 9.509], [4.083, 9.208, 5.759], [4.246, 5.163, 9.937], [1.556, 5.977, 11.52], [9.804, 0.37, 6.993], [9.674, 7.396, 9.1], [4.896, 7.964, 5.034], [0.142, 5.61, 7.395], [4.504, 1.344, 7.757], [7.684, 0.869, 11.808], [2.944, 5.41, 12.18], [0.369, 1.413, 7.697], [4.37, 0.25, 5.335], [4.436, 5.299, 11.547], [9.456, 5.36, 5.038], [1.417, 7.447, 12.15], [3.315, 7.041, 8.34], [2.667, 8.5, 12.354], [6.236, 0.263, 11.43], [8.207, 6.273, 7.186], [3.06, 4.377, 6.093], [7.349, 2.369, 6.782], [7.852, 5.301, 19.723], [9.518, 5.441, 23.767], [6.022, 8.248, 23.822], [7.82, 10.556, 19.675], [0.772, 9.399, 23.391], [9.52, 10.691, 23.768], [7.769, 4.148, 23.396], [7.848, 6.173, 17.918], [0.77, 7.929, 22.001], [0.769, 5.405, 21.809], [2.519, 5.441, 23.763], [2.5, 6.686, 20.14], [4.362, 3.363, 18.568], [2.52, 1.566, 22.293], [8.292, 0.224, 15.172], [7.772, 9.398, 23.396], [6.017, 2.998, 23.823], [6.019, 1.562, 22.298], [0.77, 4.149, 23.391], [7.768, 2.678, 22.009], [6.178, 6.405, 20.189], [2.521, 6.815, 22.293], [8.94, 7.922, 18.348], [4.278, 10.654, 21.81], [2.228, 9.726, 18.891], [2.521, 8.251, 23.818], [4.276, 5.406, 21.811], [4.27, 4.149, 23.393], [2.346, 6.948, 15.846], [1.844, 4.848, 17.898], [9.267, 2.692, 18.429], [7.771, 7.928, 22.007], [2.479, 1.393, 20.215], [7.856, 1.17, 18.009], [7.769, 5.402, 21.813], [4.046, 10.714, 19.607], [9.997, 0.885, 16.006], [3.834, 4.584, 17.15], [4.273, 7.93, 22.005], [9.518, 1.563, 22.296], [9.845, 4.37, 19.339], [9.747, 9.53, 19.324], [5.894, 1.707, 15.898], [4.61, 0.771, 17.712], [7.769, 10.653, 21.813], [7.214, 5.568, 15.947], [6.02, 5.439, 23.77], [9.455, 1.478, 20.182], [0.409, 7.119, 17.956], [0.301, 1.402, 17.945], [0.768, 10.654, 21.809], [0.786, 0.37, 19.624], [9.523, 8.251, 23.819], [6.008, 2.401, 17.986], [4.274, 9.399, 23.394], [0.768, 2.678, 22.002], [0.837, 5.772, 19.429], [5.916, 9.748, 14.848], [4.68, 8.9, 19.515], [9.42, 6.734, 20.1], [6.022, 6.813, 22.297], [4.271, 2.68, 22.003], [9.519, 6.814, 22.294], [6.021, 10.689, 23.772], [2.522, 10.692, 23.761], [5.975, 1.134, 19.989], [2.518, 3.001, 23.817], [5.03, 5.442, 15.146], [4.418, 7.031, 19.546], [0.799, 9.982, 15.986], [9.52, 3.001, 23.82], [3.889, 9.213, 16.498], [7.304, 8.899, 18.843], [3.596, 8.287, 13.591], [5.429, 3.455, 14.587], [3.425, 3.409, 15.595], [7.775, 8.96, 15.053], [9.414, 3.745, 14.412], [7.402, 3.487, 19.097], [4.362, 7.415, 15.299], [6.087, 4.068, 16.824], [10.246, 0.597, 11.949], [2.057, 2.611, 14.173], [1.853, 8.648, 17.064], [8.938, 8.48, 16.388], [9.285, 2.952, 16.457], [9.189, 5.604, 15.563], [7.338, 4.219, 14.375], [0.17, 5.14, 11.707], [0.104, 1.839, 14.438], [4.715, 0.234, 15.831], [0.775, 5.649, 16.102], [8.422, 8.442, 13.572], [6.643, 7.482, 15.563], [4.388, 6.482, 17.695]]}, "run_times": ["melt and quench of 2 cells with the learned potential PET-MAD, 64 runs (167 atoms): 3,317 to 6,830 s each on 4 vCPUs (AMD EPYC).", "r²SCAN relaxation, 128 runs (167 atoms): 148 to 882 s each on 16 vCPUs (AMD EPYC, Intel Xeon).", "HSE06 single point, 4 runs (167 atoms): 535 to 853 s each on 16 vCPUs (AMD EPYC, Intel Xeon)."]}